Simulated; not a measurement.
{"formula": "Mo6AlSi", "space_group": "Pm-3", "property": "relaxed structure and formation energy", "method": {"name": "r²SCAN", "program": "dft", "known_error": "On alloys and other crystals with few anions or none in our tests, it missed measured formation enthalpies by 0.05 eV per atom and volumes by 1.5% on average. Its competing phases and elements may have used any of our builds. Put on one zero, their energies agreed within 0.13 meV per atom in nine of ten, but about one magnetic run in fifty ended in another state."}, "notes": ["A learned potential took the relaxation's first steps, and DFT finished it. No distortion of lower symmetry was looked for, except any that an order of spins or orbitals brings, so the crystal may be unstable against one.", "The hull is built from a list of measured and predicted phases of these elements, in the same method. Most of those were relaxed by a learned potential and then loosely by DFT, which in a few left the potential's cell as it was.", "In our tests the cohesive energies of 22 transition metals missed by 0.4 eV per atom on average, and a compound carries its elements' errors in proportion.", "The states at the Fermi level are averaged over about 0.1 eV.", "The formation energy is relative to bcc Mo, fcc Al and diamond Si.", "Our list of phases has no other structure of this formula, so none was compared.", "The relaxed crystal is itself among the listed phases, one from the Materials Project."], "values": {"formation_energy_eV_per_atom": -0.3, "energy_above_hull_meV_per_atom": 0, "cohesive_energy_eV_per_atom": 5.56, "band_gap_eV": 0.0, "states_at_fermi_level_per_eV_per_atom": 0.48, "unenhanced_sommerfeld_coefficient_mJ_per_K2_per_mol_of_atoms": 1.13, "density_g_per_cm3": 8.82, "volume_Å3_per_atom": 14.85, "magnetic_order": "none", "dimensions_of_bonding": 3, "is_polar": false, "nearest_neighbours_Å": {"Mo–Mo": 2.44, "Mo–Si": 2.74, "Mo–Al": 2.75}, "neighbours": {"Mo": "10 Mo (1 at 2.44, 1 at 2.48 and 8 at 3.01 Å), 2 Si at 2.74 Å and 2 Al at 2.75 Å", "Al": "12 Mo at 2.75 Å [icosahedron]", "Si": "12 Mo at 2.74 Å [icosahedron]"}, "lowest_mixture_of_other_formulas": [{"formula": "Mo12Al3Si", "space_group": "Pmmm", "share_of_atoms": 0.667, "formation_energy_eV_per_atom": -0.277, "structure_is_from": "the Materials Project"}, {"formula": "Mo3Si", "space_group": "Pm-3n", "share_of_atoms": 0.333, "formation_energy_eV_per_atom": -0.329, "structure_is_from": "the Materials Project"}], "energy_above_that_mixture_meV_per_atom": -6}, "structure": {"cell": {"a": 4.916}, "sites": [["Mo", "6f", 0.2519, 0, 0.5], ["Al", "1a", 0, 0, 0], ["Si", "1b", 0.5, 0.5, 0.5]], "relaxed_in": "r²SCAN", "before_relaxation": {"source": "a calculated one from the Materials Project", "space_group": "Pm-3", "cell": {"a": 4.922}, "sites": [["Mo", "6f", 0.2518, 0, 0.5], ["Al", "1a", 0, 0, 0], ["Si", "1b", 0.5, 0.5, 0.5]]}}, "notes_on_the_results": {"notes": ["No lower state came from starting with parallel spins."]}, "run_times": {"relaxation_and_ground_state": ["The learned potential PET-MAD, first guess at the structure, which DFT may not use (8 atoms): 12 s on 4 vCPUs (Intel Xeon).", "r²SCAN single point, 5 runs (8 atoms): from 5 s (250 k-points, light settings) to 9 s (250 k-points, spin-polarised, light settings) on 4 vCPUs (AMD EPYC), summing to 35 s.", "r²SCAN relaxation (8 atoms, 432 k-points, 6 steps): 12 s on 4 vCPUs (AMD EPYC).", "r²SCAN single point with band energies (8 atoms, 432 k-points, bands at 121 k-points): 15 s on 4 vCPUs (AMD EPYC).", "Together these used 4.9 vCPU-minutes."]}}